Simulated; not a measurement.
{"series": "Knocking atoms off Si₀.₅Ge₀.₅(100)-(2×1), with one H on each dimer atom, then modified (H replaced by Cl: 8 in the cell, or 6.5 per nm²), along the normal", "what_changes": "the kicked atoms", "about": "These values are gathered from the members' own records, and the series may have further members that aren't given here. A pair of members is compared in the methods that have both. The methods disagree on it if two put it in opposite orders, each by more than any stated margin, and it's otherwise too close to tell if one is within that margin. Signs are counted likewise. A percentage is null where the mean size is within the margin. Agreement between methods doesn't show that they're right.", "quantities": [{"quantity": "the least kick that takes it off, in eV", "methods_and_checks": ["Molecular dynamics in r²SCAN in VASP, on few k-points, with each threshold found to within 3%. Where surfaces are compared, each has one site, chosen for its few bonds to the host, and beside a foreign atom if any is. It needn't be the easiest site. A group's atoms all get the same velocity, and the threshold for a recoil of just one of them could be quite different. A sample was searched again in other functionals. Three thresholds in r²SCAN were checked against electron-beam damage. A threshold's largest part is the energy to free an atom, which was checked by 24 elements' cohesive energies, without zero-point or spin–orbit terms. In r²SCAN those are a mean of 0.36 eV (6%) off, and the differences between elements 0.51 eV (25%), of which 94% have the right sign. The three thresholds meet the marks that were set beforehand, and those differences miss theirs, of 20%. Neither check has a surface of this sort, so it's unchecked."], "members": [{"member": "Cl from atom 73, with 1 bond to Ge", "r²SCAN": 3.94}, {"member": "GeCl from atom 65, with 3 bonds to Si", "r²SCAN": 7.82}, {"member": "GeCl from atom 67, with 3 bonds to Ge and Si", "r²SCAN": 6.81}, {"member": "SiCl from atom 68, with 3 bonds to Ge", "r²SCAN": 7.35}]}, {"quantity": "the frozen removal energy, in eV", "methods_and_checks": ["In VASP, on few k-points. The energy to take the kicked atoms far away with every atom frozen, theirs and the slab's, as single points on the r²SCAN structure. The slab and the free atoms are each neutral, and each the lowest that a few starting spins led to. The other methods start from r²SCAN's electronic states, and only rVV10 has long-range dispersion. Nothing relaxes, so it's more than a desorption energy. It can't be measured."], "members": [{"member": "Cl from atom 73, with 1 bond to Ge", "r²SCAN": 3.55, "r²SCAN+rVV10": 3.67, "PBEsol": 3.8, "RPBE": 3.27, "HSE06": 3.54}, {"member": "GeCl from atom 65, with 3 bonds to Si", "r²SCAN": 5.43, "r²SCAN+rVV10": 5.71, "PBEsol": 5.38, "RPBE": 4.48, "HSE06": 5.47}, {"member": "GeCl from atom 67, with 3 bonds to Ge and Si", "r²SCAN": 5.07, "r²SCAN+rVV10": 5.34, "PBEsol": 5.0, "RPBE": 4.05, "HSE06": 5.11}, {"member": "SiCl from atom 68, with 3 bonds to Ge", "r²SCAN": 5.61, "r²SCAN+rVV10": 5.88, "PBEsol": 5.48, "RPBE": 4.58, "HSE06": 5.65}], "agreement": {"margin": 0.1, "all methods": {"on_each_member's_sign": {"agree": 4, "disagree": 0}, "on_each_pair's_order": {"agree": 5, "disagree": 0, "too_close_to_tell": 1}}, "r²SCAN+rVV10 against r²SCAN": {"on_each_member's_sign": {"agree": 4, "disagree": 0}, "on_each_pair's_order": {"agree": 6, "disagree": 0}, "mean_difference": 0.235, "mean_absolute_difference_as_percent_of_the_mean_size": 4.8, "mean_absolute_difference_in_changes_between_members_as_percent_of_their_mean_size": 7.3}, "PBEsol against r²SCAN": {"on_each_member's_sign": {"agree": 4, "disagree": 0}, "on_each_pair's_order": {"agree": 5, "disagree": 0, "too_close_to_tell": 1}, "mean_difference": 0.0, "mean_absolute_difference_as_percent_of_the_mean_size": 2.5, "mean_absolute_difference_in_changes_between_members_as_percent_of_their_mean_size": 17.7}, "RPBE against r²SCAN": {"on_each_member's_sign": {"agree": 4, "disagree": 0}, "on_each_pair's_order": {"agree": 5, "disagree": 0, "too_close_to_tell": 1}, "mean_difference": -0.82, "mean_absolute_difference_as_percent_of_the_mean_size": 16.7, "mean_absolute_difference_in_changes_between_members_as_percent_of_their_mean_size": 35.5}, "HSE06 against r²SCAN": {"on_each_member's_sign": {"agree": 4, "disagree": 0}, "on_each_pair's_order": {"agree": 6, "disagree": 0}, "mean_difference": 0.0275, "mean_absolute_difference_as_percent_of_the_mean_size": 0.7, "mean_absolute_difference_in_changes_between_members_as_percent_of_their_mean_size": 2.3}}}]}